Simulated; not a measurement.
{"formula": "Sr2PtZn4Ge3", "space_group": "P-4m2", "property": "optical response and colour of a metal", "method": {"name": "r²SCAN", "program": "dft", "known_error": "In our tests on 21 metals, its reflectance near 633 nm missed the measured one by 4 percentage points in the median, but by 19 to 28 in copper, TiN and AuAl₂, and in an earlier test by 38 in VN."}, "notes": ["The spectrum is that of independent particles, without local fields or spin–orbit coupling. The free electrons' damping isn't calculated, but taken as 0.1 eV. The transitions between bands are smeared by 0.1 eV, and their lifetimes, which would smooth peaks and dips, are left out.", "A reflectance is a flat surface's at normal incidence, and the colour is that of its mirror reflection in daylight. They and ε are means over polarisations. The film is free-standing and has that mean ε, and the sunlight is AM1.5G. The sphere is far smaller than the wavelength, and a value for a range is a mean over photon energy.", "The lowest plasmon is taken as the first energy at which ε₁ rises through zero with an ε₂ under 2, or under 5 if that zero is sharp. The strongest peak of energy loss can lie far higher. Over 8 eV ε₁ often grazes zero, so the plasmon can be many eV wide, and another zero could have counted. Its energy hasn't been tested against measurement."], "structure": {"cell": {"a": 4.341, "c": 10.555}, "sites": [["Sr", "2g", 0, 0.5, 0.2442], ["Pt", "1a", 0, 0, 0], ["Zn", "1c", 0.5, 0.5, 0.5], ["Zn", "1d", 0, 0, 0.5], ["Zn", "2g", 0, 0.5, 0.8727], ["Ge", "1b", 0.5, 0.5, 0], ["Ge", "2g", 0, 0.5, 0.6354]], "relaxed_in": "r²SCAN", "starting_structure": "a calculated one from the Alexandria database"}, "values": {"unscreened_plasma_energy_of_free_electrons_eV": 3.98, "least_unscreened_plasma_energy_over_polarisations_eV": 2.61, "polarisation_of_plasmon_and_onset": "across c", "lowest_plasmon_eV": 13.11, "interband_onset_eV": null, "reflectance_percent": {"450 nm": 57, "550 nm": 49, "633 nm": 50, "650 nm": 48}, "permittivity_at_633_nm": {"ε1": 7.4, "ε2": 21}, "interband_ε2": {"0.5 eV": 48, "0.75 eV": 23, "1 eV": 23, "1.25 eV": 19, "1.5 eV": 12, "2 eV": 22, "3 eV": 15, "5 eV": 7.0}, "colour_CIELAB": {"L*": 76, "a*": 4, "b*": -5, "C*": 7}, "sunlight_absorbed_by_an_opaque_piece_percent": 45, "daylight_through_a_10_nm_film_percent": 24, "width_of_hyperbolic_range_eV": 0.0, "absorption_of_a_small_sphere_in_water_um2_per_um3": {"400 to 700 nm": 13, "700 to 1350 nm": 7.4}, "mean_interband_ε2_from_800_to_2500_nm": 22}, "ground_state": {"method": "r²SCAN", "program": "dft", "energy_above_hull_meV_per_atom": 61, "magnetic_order": "none"}, "notes_on_the_results": {"notes": ["The free electrons' plasma energy is 3.98 eV (4.5 across c and 2.6 along c). The plasmon is given for light polarised across c, where the crystal conducts best. That polarisation's ε₁ first rises through zero at 1.53 eV, but with an ε₂ of 11 that is too damped to count as a plasmon. The lowest zero that is sharp, or has little loss, is the plasmon at 13.11 eV.", "Up to 8 eV, the mean ε₂ of the transitions between bands has a local peak of 23 at 2.7 eV. For light polarised across c, the ε₂ of the transitions between bands is already over 1 at 0.3 eV, the lowest energy that is looked at, so no onset is given. A clear window, in which it stays under 1 just above the plasmon, is looked for only where the plasmon lies under 5 eV.", "At 633 nm, depending on the polarisation, it reflects 47% across c and 54% along c, a contrast of 7 points.", "Between 0.5 and 5 eV, a small sphere of it in water absorbs with its most prominent peak at 1.47 eV, where its cross-section for each volume is 11 μm² per μm³ and ε is −2.1 + 12i for the polarisation that absorbs most. By 5 eV that cross-section has risen further, to 77. The sphere's plasmon needs ε₁ near −3.5 and a small ε₂.", "From 0.56 eV to 1.52 eV, ε₁ is negative for one polarisation and positive for another, and that is the widest of several such stretches. But to count as hyperbolic it has to be larger in size than ε₂ in both, and no such range is 0.05 eV wide. Within that stretch it comes nearest at 0.80 eV, where ε is −31 + 26i across c and 16 + 27i along c."]}, "run_times": {"this_property": ["r²SCAN single point with independent-particle optics (10 atoms, 294 k-points, 147-point k-mesh for the optics, 139 bands, k·p interpolation between the k-points): 80 s on 4 vCPUs (AMD EPYC)."]}}